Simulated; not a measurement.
{"what": "the W 4f, Si 2p and O 1s XPS lines at a defect", "defect": "a vacancy of O", "place": "1.7 Å from the electrode's outer plane at interface 2", "stack": "amorphous SiO₂ between W(110) electrodes with 1.8 more O per nm²", "series": ["XPS lines: A vacancy of O at the interface, for amorphous SiO₂ between electrodes, by the electrode"], "model": "The clean cell has 210 atoms and an area of 114 Å², with sides of 10.4 and 11.0 Å. It repeats the electrode and the oxide with no vacuum, so it's a shorted capacitor with two interfaces, whose outer planes of metal are 19.6 Å apart. The electrode is 5 atomic planes of bcc W(110). It has r²SCAN's lattice. The oxide has 2 O atoms beyond its formula for each interface. The learned potential PET-MAD melted the oxide and cooled it over 19 ps to its bulk's density, with springs that kept the electrode whole, the silica fully bonded and the layers from mixing. r²SCAN took the lowest of 2 such stacks, tried 28 local disturbances on it (none of the last round lowered it by over 0.06 eV), and relaxed its atoms and period. It is one model, and a real interface has many structures. A barrier comes from a straight line through the oxide's inner potentials, extended towards the metal, though in a glass they can bend. ", "method": "XPS binding energies by ΔSCF in VASP 6.6.1, with plane waves to 420 eV and PAW potentials, in the meta-GGA r²SCAN, the meta-GGA LAK and the GGA PBEsol, each self-consistent. A binding energy is the total energy with one core electron taken from one atom, less the ground state's, with the atoms held. The valence electrons relax about the hole. The hole is spherical and has no spin, and the other core electrons are frozen, so there are no multiplets, spin–orbit splittings, satellites or widths. The structures were relaxed beforehand in our DFT code's r²SCAN. The runs have the one k-point (¼, ¼, 0), 0.2 eV of Gaussian smearing and no spin. The electron goes to the Fermi level, so the cell stays neutral. The hole's periodic images are removed by this study's own model of a Gaussian charge between grounded plates, with the oxide's calculated optical permittivity. The metal's electrons screen the hole, partly on its own atom, whose gain is counted in the bands within about 1 eV of the Fermi level. Holes are made only in the metal and within about 5.5 Å of it, since in so small a cell a further one and its images can pull the oxide's conduction band down to the Fermi level. The defect has the lowest form that a search found near its site, from starts that were built by rule or proposed by learned potentials. It's named as it was built, and its bonds show what it became. Only a few of the added and near atoms have a hole. Most near ones were picked for a bond to an added atom or for the largest change of their potential in our DFT code, so they aren't typical. The Fermi level sets its charge. Its own images are removed by that model too, with the static permittivity and a charge that is fitted to the far atoms' levels. The PAW files are O, Si_GW and W_sv_GW. Where mixing didn't settle, a run went on by direct minimisation, and any error from FEXCP is that first try's.", "known_errors": "Against measurements, this study's HSE06 values (r²SCAN's at metals) were off on average by 0.32 eV (28.4%) in 55 shifts of atoms at interfaces or defects (with the right sign in 50 of the 51 of 0.3 eV or more), 0.33 eV (12.1%) in 16 shifts between layers (with the right sign in 16 of the 16 of 0.3 eV or more) and 0.42 eV (42% of a typical shift of 1 eV) in 38 lines counted from another element's or from a metal's Fermi level. Our marks are 25% with nine right signs in ten for each of the first two groups, and 0.5 eV for the third. By those, the first misses. Without GeO₂'s values, whose miss led us to change Ge's PAW file, the first group was 0.29 eV (26.6%) off, and the first misses. 49 more measured values have no calculated one. A measured peak's assignment to a bonding is itself often inferred, and some were measured on another shell, as Ga's and Ge's 3d. Of the shifts in the first two groups, W's 3 were 0.08 eV (22%) off, too small; Si's 36 were 0.20 eV (10.8%) off; O's 12 were 0.50 eV (32.1%) off. As a test of the frozen core, HSE06's shifts between gas molecules were set against all-electron ΔSCF in PySCF: W 4f was, in one shift, 0.20 eV (5%) too large; Si 2p was, on average over 5 shifts, 0.26 eV (12%) too large; O 1s was, on average over 15 shifts, 0.02 eV (1%) off. The oxide's binding energies include this model's interface dipole, and are probably too high: against 18 measurements, such stacks' barriers for electrons in our DFT code's HSE06 were 0.8 eV off on average (25%) with oxidised interfaces and 1.3 eV (42%) with stoichiometric ones, mostly too low. In r²SCAN, in two stacks on Ru, a 4 × 4 mesh of k-points lowered the metal's line by 0.12 to 0.13 eV, which can be most of a metal atom's shift, and six of the oxide's by up to 0.06 eV (6% of a shift of 1 eV). In four stacks, twice the area moved eight of the oxide's lines by −0.07 to +0.12 eV. It raised most those whose hole draws part of an electron into the oxide, as happens where the barrier is low. ", "notes": ["The far atoms' levels can show under 40% of a hole's charge, though it was seen to take little from the metal. Its value is then less sure, and doesn't count in a mean line. That is so in PBEsol for Si185 in the clean stack."], "conventions": "A shift is positive where the binding energy is higher, and counts from a layer's mean line in the clean stack: W 4f from that of the electrode and Si 2p and O 1s from that of the amorphous SiO₂. A mean line is that of the layer's regular inner atoms, with their mean initial state and the mean screening of up to three of them. In the oxide they are those 3 to 5.5 Å from the metal, which screens them more than it would a thick film, and so unevenly that this zero is uncertain by a few tenths of an eV. A shift's initial-state part is that of the core's Kohn–Sham level in the ground state, and its final-state part is the rest, which comes from how the hole is screened. Each binding energy is calculated as a difference from the same line in a gas, and put on an absolute scale by the measured W 4f₇/₂ at 37.92 eV in W(CO)₆ (as given in Chen, Lawrence Berkeley Laboratory preprint LBL-11443, 1980), Si 2p at 107.3 eV in SiH₄ (as given in Ozaki, arXiv:1607.05544, 2016) and O 1s at 539.9 eV in H₂O (as given in Huang, J. Chem. Theory Comput., 20, 7990, 2024). A shift uses no measured value. Bader charges are our DFT code's, in r²SCAN, without the hole. Atoms keep their numbers in the clean stack. A depth counts from the plane that divides two layers, which an interface's own atoms can lie on either side of. Added atoms follow the last. A change is an atom's binding energy with the defect, less its own in the clean stack. Places in Å count from the defect's centre, with z across the layers.", "mean_lines_of_the_clean_stack": [{"line": "W 4f", "layer": "electrode", "inner_atoms": 16, "of_which_a_hole_counts_in_the_mean": 1, "shift_eV": "the zero", "W 4f₇/₂ binding energy from the Fermi level, eV": {"r²SCAN": 31.11, "LAK": 31.18, "PBEsol": 31.15}, "standard_deviation_of_their_initial_state_shifts_in_PBEsol_eV": 0.02}, {"line": "Si 2p", "layer": "amorphous SiO₂", "inner_atoms": 14, "of_which_a_hole_counts_in_the_mean": 3, "shift_eV": "the zero", "standard_deviation_of_their_initial_state_shifts_in_PBEsol_eV": 0.13, "part of the line that is screening by the other layers, in the continuum model, eV": -0.77}, {"line": "O 1s", "layer": "amorphous SiO₂", "inner_atoms": 26, "of_which_a_hole_counts_in_the_mean": 3, "shift_eV": "the zero", "O 1s binding energy from the Fermi level, eV": {"r²SCAN": 532.63, "LAK": 532.67, "PBEsol": 532.64}, "standard_deviation_of_their_initial_state_shifts_in_PBEsol_eV": 0.15, "part of the line that is screening by the other layers, in the continuum model, eV": -0.63}], "the_same_atoms_in_the_clean_stack": [{"atom": "W8", "place": "in the electrode's outer plane at interface 2", "bonds_angstrom": {"O209": 2.157, "O114": 2.173, "W28": 2.706, "W23": 2.711, "W4": 2.713, "W24": 3.106, "W27": 3.153, "W11": 3.181, "W13": 3.24}, "bader_charge": 0.45, "W 4f shift, eV": {"r²SCAN": 0.18, "LAK": 0.15}, "parts_of_PBEsol's_shift_eV": {"initial_state": 0.29, "final_state": -0.1}, "W 4f₇/₂ binding energy from the Fermi level, eV": {"r²SCAN": 31.28, "LAK": 31.33, "PBEsol": 31.34}}, {"atom": "Si185", "place": "3.1 Å into the amorphous SiO₂ from the electrode's outer plane at interface 2", "bonds_angstrom": {"O171": 1.611, "O128": 1.617, "O209": 1.62, "O164": 1.626}, "bader_charge": 3.35, "parts_of_PBEsol's_shift_eV": {"initial_state": -0.09, "final_state": -0.12}, "Si 2p binding energy from the Fermi level, eV": {"r²SCAN": 103.14, "LAK": 103.3, "PBEsol": 102.92}, "its_gain_of_electrons_with_the_hole_in_r²SCAN": 0.03}, {"atom": "O128", "place": "3.6 Å into the amorphous SiO₂ from the electrode's outer plane at interface 2", "bonds_angstrom": {"Si180": 1.61, "Si185": 1.617}, "bond_angles_degrees": [134], "bader_charge": -1.68, "O 1s shift, eV": {"r²SCAN": 0.08, "LAK": 0.1, "PBEsol": 0.07}, "parts_of_PBEsol's_shift_eV": {"initial_state": 0.11, "final_state": -0.04}, "O 1s binding energy from the Fermi level, eV": {"r²SCAN": 532.71, "LAK": 532.77, "PBEsol": 532.72}, "its_gain_of_electrons_with_the_hole_in_r²SCAN": 0.0}, {"atom": "O171", "place": "4.2 Å into the amorphous SiO₂ from the electrode's outer plane at interface 2", "bonds_angstrom": {"Si185": 1.611, "Si88": 1.619}, "bond_angles_degrees": [129], "bader_charge": -1.68, "O 1s shift, eV": {"r²SCAN": 0.04, "LAK": 0.04, "PBEsol": 0.04}, "parts_of_PBEsol's_shift_eV": {"initial_state": -0.02, "final_state": 0.06}, "O 1s binding energy from the Fermi level, eV": {"r²SCAN": 532.67, "LAK": 532.71, "PBEsol": 532.69}, "its_gain_of_electrons_with_the_hole_in_r²SCAN": 0.0}], "with_the_defect": [{"place": "1.7 Å into the amorphous SiO₂ from the electrode's outer plane at interface 2", "new_bonds_angstrom": {"W4–O164": 2.42, "W8–Si185": 2.61, "W9–Si185": 3.08}, "broken_bonds_angstrom": {"W4–O151": 2.88, "W71–O155": 3.09}, "atoms_with_a_hole": [{"atom": "W8", "which": "2.0 Å from the defect's centre", "place": "in the electrode's outer plane at interface 2", "bonds_angstrom": {"O114": 2.162, "Si185": 2.609, "W4": 2.653, "W9": 2.67, "W28": 2.728, "W23": 2.759, "W24": 3.088, "W13": 3.14, "W27": 3.206, "W11": 3.252}, "bader_charge": 0.22, "W 4f shift, eV": {"r²SCAN": -0.11, "LAK": -0.13, "PBEsol": -0.1}, "parts_of_PBEsol's_shift_eV": {"initial_state": -0.05, "final_state": -0.05}, "W 4f₇/₂ binding energy from the Fermi level, eV": {"r²SCAN": 30.99, "LAK": 31.05, "PBEsol": 31.06}, "change_eV": {"r²SCAN": -0.29, "LAK": -0.28, "PBEsol": -0.29}, "parts_of_PBEsol's_change_eV": {"initial_state": -0.34, "final_state": 0.05}}, {"atom": "Si185", "which": "1.1 Å from the defect's centre", "place": "2.4 Å into the amorphous SiO₂ from the electrode's outer plane at interface 2", "bonds_angstrom": {"O171": 1.651, "O128": 1.673, "O164": 1.7, "W8": 2.609, "W9": 3.076}, "bader_charge": 2.17, "Si 2p shift, eV": {"r²SCAN": -1.5, "LAK": -1.55, "PBEsol": -1.33}, "parts_of_PBEsol's_shift_eV": {"initial_state": -0.35, "final_state": -0.98}, "Si 2p binding energy from the Fermi level, eV": {"r²SCAN": 101.84, "LAK": 101.96, "PBEsol": 101.8}, "its_gain_of_electrons_with_the_hole_in_r²SCAN": 0.03, "change_eV": {"r²SCAN": -1.31, "LAK": -1.35, "PBEsol": -1.13}, "parts_of_PBEsol's_change_eV": {"initial_state": -0.26, "final_state": -0.87}}, {"atom": "O128", "which": "2.4 Å from the defect's centre", "place": "3.4 Å into the amorphous SiO₂ from the electrode's outer plane at interface 2", "bonds_angstrom": {"Si180": 1.609, "Si185": 1.673}, "bond_angles_degrees": [126], "bader_charge": -1.67, "O 1s shift, eV": {"r²SCAN": -0.72, "LAK": -0.72, "PBEsol": -0.7}, "parts_of_PBEsol's_shift_eV": {"initial_state": -0.13, "final_state": -0.57}, "O 1s binding energy from the Fermi level, eV": {"r²SCAN": 531.91, "LAK": 531.95, "PBEsol": 531.94}, "its_gain_of_electrons_with_the_hole_in_r²SCAN": -0.01, "change_eV": {"r²SCAN": -0.8, "LAK": -0.82, "PBEsol": -0.77}, "parts_of_PBEsol's_change_eV": {"initial_state": -0.24, "final_state": -0.53}}, {"atom": "O171", "which": "1.9 Å from the defect's centre", "place": "3.3 Å into the amorphous SiO₂ from the electrode's outer plane at interface 2", "bonds_angstrom": {"Si88": 1.616, "Si185": 1.651}, "bond_angles_degrees": [141], "bader_charge": -1.69, "O 1s shift, eV": {"r²SCAN": -0.68, "LAK": -0.68, "PBEsol": -0.65}, "parts_of_PBEsol's_shift_eV": {"final_state": -0.46}, "O 1s binding energy from the Fermi level, eV": {"r²SCAN": 531.95, "LAK": 531.99, "PBEsol": 531.99}, "its_gain_of_electrons_with_the_hole_in_r²SCAN": -0.01, "change_eV": {"r²SCAN": -0.72, "LAK": -0.72, "PBEsol": -0.69}, "parts_of_PBEsol's_change_eV": {"initial_state": -0.17, "final_state": -0.52}}], "near_atoms_angstrom": {"Si185": [0.58, 0.66, -0.73], "O171": [-0.76, 0.56, -1.68], "W8": [1.22, -0.29, 1.62], "W9": [-1.36, 0.38, 1.64], "O128": [1.73, -0.1, -1.69], "O164": [0.99, 2.31, -0.78], "O114": [2.39, -1.56, 0.31], "W4": [1.04, 2.36, 1.64], "W13": [-1.09, -2.41, 1.65], "Si180": [2.52, -1.45, -1.34], "Si88": [-1.69, 1.46, -2.65], "Si148": [-2.21, -2.82, -0.61], "W12": [1.5, -3.03, 1.63], "W5": [-1.53, 3.12, 1.63], "O86": [1.89, -2.75, -2.08], "O188": [-1.86, -2.68, -2.23], "O105": [-2.88, 2.07, -1.76]}, "PBEsol's initial-state changes of the near atoms' lines, with no hole, eV": {"Si185 2p": -0.26, "O171 1s": -0.17, "W8 4f": -0.34, "W9 4f": -0.15, "O128 1s": -0.24, "O164 1s": 0.28, "O114 1s": 0.05, "W4 4f": 0.08, "W13 4f": 0.04, "Si180 2p": -0.09, "Si88 2p": 0.03, "Si148 2p": 0.03, "W12 4f": 0.07, "W5 4f": 0.04, "O86 1s": -0.02, "O188 1s": 0.0, "O105 1s": -0.07}}], "agreement_of_the_functionals_on_the_changes": {"margin": 0.1, "all methods": {"on_each_atom's_sign": {"agree": 4, "disagree": 0}, "on_each_pair's_order": {"agree": 5, "disagree": 0, "too_close_to_tell": 1}}, "LAK against r²SCAN": {"on_each_atom's_sign": {"agree": 4, "disagree": 0}, "on_each_pair's_order": {"agree": 5, "disagree": 0, "too_close_to_tell": 1}, "mean_difference": -0.0125, "mean_absolute_difference_as_percent_of_the_mean_size": 2.2, "mean_absolute_difference_in_changes_between_atoms_as_percent_of_their_mean_size": 5.4}, "PBEsol against r²SCAN": {"on_each_atom's_sign": {"agree": 4, "disagree": 0}, "on_each_pair's_order": {"agree": 5, "disagree": 0, "too_close_to_tell": 1}, "mean_difference": 0.06, "mean_absolute_difference_as_percent_of_the_mean_size": 7.7, "mean_absolute_difference_in_changes_between_atoms_as_percent_of_their_mean_size": 17.2}}, "median minutes for one hole on 32 CPUs, with each functional starting from the last one's orbitals": {"PBEsol": 13.2, "r²SCAN": 8.0, "LAK": 7.4}, "run_times": ["single points of the ground state in VASP, in PBEsol, then r²SCAN, then LAK, 2 runs (209 to 210 atoms): 1,596 to 2,473 s each on 32 vCPUs (AMD EPYC, Intel Xeon).", "single points with a core hole in VASP, in PBEsol, then r²SCAN, then LAK, 15 runs (209 to 210 atoms): 963 to 6,689 s each on 32 vCPUs (AMD EPYC, Intel Xeon)."]}